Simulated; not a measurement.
{"formula": "RhSeBr", "space_group": "C2/m", "property": "band gap", "method": {"name": "HSE06, without phonons or spin–orbit coupling, but for the values that name the coupling", "program": "dft", "known_error": "In our tests on 13 compounds of Ru, Rh or Os without moments, to which it gave under 2.3 eV, HSE06's gap was always wider than the measured one, by 0.35 eV on average."}, "notes": ["HSE06's band edges were sought on its k-mesh, at points where the ground state's bands lie at or near their edges, and where its own levels pointed to a narrower gap. So a place that symmetry doesn't fix is usually taken from those bands, and is only rough.", "Coordinates of k are in the reciprocal axes of the conventional cell."], "structure": {"cell": {"a": 13.191, "b": 3.562, "c": 6.516, "beta": 118.03}, "sites": [["Rh", "4i", 0.2484, 0, 0.2381], ["Se", "4i", 0.3576, 0, 0.0264], ["Br", "4i", 0.1234, 0, 0.4516]], "relaxed_in": "r²SCAN+rVV10", "starting_structure": "a calculated one, made by putting other elements into a structure from the Materials Project or the Crystallography Open Database and relaxing it with the learned potential PET-OMat"}, "values": {"band_gap_eV": 1.74, "gap_type": "indirect", "valence_top_at": "near k = (1.02, 0, −0.39)", "conduction_bottom_at": "zone-boundary point k = (1, 0, −0.5)", "least_direct_gap_eV": 1.77, "least_direct_gap_at": "zone-boundary point k = (1, 0, −0.5)", "band_gap_with_spin_orbit_eV": 1.72}, "ground_state": {"method": "r²SCAN+rVV10", "program": "dft", "energy_above_hull_meV_per_atom": 0, "band_gap_eV": 0.89, "magnetic_order": "none"}, "notes_on_the_results": {"notes": ["At their nearest, the two edges' k-points lie 0.12 Å⁻¹ apart.", "The gap with spin–orbit coupling is HSE06's, less the 0.02 eV that the coupling takes from the gap in r²SCAN on this structure."]}, "run_times": {"this_property": ["HSE06 single point with band energies (6 atoms, 135 k-points, bands at 9 k-points): 18 s on 16 vCPUs (AMD EPYC).", "r²SCAN single point, 2 runs (6 atoms): 6 s (64 k-points) and 12 s (288 k-points) on 4 vCPUs (AMD EPYC).", "r²SCAN single point with band energies (6 atoms, 200 k-points, bands at 284 k-points): 7 s on 16 vCPUs (AMD EPYC).", "r²SCAN single point with band energies (6 atoms, 200 k-points, bands at 25 k-points): 10 s on 4 vCPUs (AMD EPYC).", "r²SCAN+SOC single point with band energies (6 atoms, 120 k-points, with a search for the band edges over many further k-points): 11 s on 16 vCPUs (AMD EPYC).", "Together these used 11 vCPU-minutes.", "Of these, the runs added for a study of the band edges with spin–orbit coupling (methods run: r²SCAN, r²SCAN+SOC) used 6.7 vCPU-minutes.", "A calculation may also rest on runs that weren't added for it."]}}